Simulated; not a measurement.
{"formula": "Rb2CeO3", "space_group": "C2/m", "property": "orbital make-up of the electronic states", "method": {"name": "r²SCAN, with Löwdin's projections of the states", "program": "our DFT code", "known_error": "In our tests on 61 crystals, our DFT code and VASP agreed within 0.05 eV on a centre and 1 point on a share nine times in ten, but another choice of orbitals often changes a share by 10 to 60% of itself, and typically moves a centre by 0.1 eV, or by 0.3 for an early metal's d and 0.7 for a metal's p."}, "notes": ["Our DFT code projects the states on free atoms' orbitals, made orthogonal by Löwdin's method, and our own script averages over energy, so counts and shares are approximate.", "A shell's centre is the mean energy of the middle 80% of its filled states, over all its element's atoms, and its marks are the means around their 10% and 90% points. Its count includes its share of the bonds, so a formally empty shell has one too.", "What a shell has below the lowest energy that is counted, as in the 2s bands of N, O and F, is left out, so its count can be short.", "Energies are from the valence-band top, and states are counted down to −12 eV, or −17 for Rb 4p. A shell may have gaps between its marks, so its centre is a mean and needn't be a level. Weight in a distant band can pull a mark far out, and the centre too.", "The shares of the highest filled and the lowest empty state are means over any states that are degenerate with them. Those within 0.3 eV can differ, since a flatter band nearby can outweigh that state.", "The rest of the states lies in shells that aren't named, such as most elements' outer s, or in no orbital, as between the atoms. Most metals' empty p shells aren't projected on, so their neighbours' counts and shares take in part of that weight.", "The d shell of Ce is wide enough to take in part of the neighbours' states, so its weight in the filled states can be too high.", "These states are calculated without spin–orbit coupling, which would split Ce 4f and Rb 4p.", "The remaining notes are on the crystal's structure and ground state.", "The gap in r²SCAN is typically 20 to 30% too narrow, by our tests."], "caution": "The crystal's structure or ground state is in some doubt; see the notes after the results.", "structure": {"cell": {"a": 6.376, "b": 10.998, "c": 6.913, "beta": 108.3}, "sites": [["Rb", "2a", 0, 0, 0], ["Rb", "2d", 0, 0.5, 0.5], ["Rb", "4g", 0, 0.3446, 0], ["Ce", "4h", 0, 0.1671, 0.5], ["O", "4i", 0.1664, 0, 0.6838], ["O", "8j", 0.2354, 0.1993, 0.3127]], "relaxed_in": "r²SCAN", "starting_structure": "a calculated one from the Materials Project"}, "values": {"filled_shells": {"Rb 4p": {"electrons_per_atom": 5.9, "centre_eV": -9.8, "lower_mark_eV": -10.5, "upper_mark_eV": -9.1}, "Ce 5d": {"electrons_per_atom": 1.5, "centre_eV": -1.72, "lower_mark_eV": -3.0, "upper_mark_eV": -0.8}, "Ce 4f": {"electrons_per_atom": 0.9, "centre_eV": -0.6, "lower_mark_eV": -1.4, "upper_mark_eV": -0.2}, "O 2p": {"electrons_per_atom": 4.9, "centre_eV": -0.98, "lower_mark_eV": -2.0, "upper_mark_eV": -0.2}}, "shares_within_0.3_eV_of_the_valence_band_top_percent": {"O 2p": 84, "Ce 4f": 8, "Ce 5d": 1, "the rest": 6}, "shares_within_0.3_eV_of_the_conduction_band_bottom_percent": {"Ce 4f": 98, "O 2p": 1, "Ce 5d": 1, "the rest": 1}, "shares_of_the_highest_filled_state_percent": {"O 2p": 91, "Ce 4f": 5, "the rest": 4}, "shares_of_the_lowest_empty_state_percent": {"Ce 4f": 97, "O 2p": 3, "the rest": 1}}, "ground_state": {"method": "r²SCAN", "program": "our DFT code", "energy_above_hull_meV_per_atom": 0, "magnetic_order": "none"}, "notes_on_the_results": {"notes": ["The highest energy at which Rb 4p holds most of the states is −9.03 eV, and the next band begins 6.65 eV above that.", "The remaining notes are on the crystal's structure and ground state.", "Only estimates put some other structures of this formula higher, so one may still be lower. They rest partly on a stored DFT result in our DFT code's r²SCAN+rVV10, shifted by a fit to the scale of our DFT code's r²SCAN, and partly on structures that a learned potential relaxed, and DFT didn't."]}, "run_times": {"this_property": ["Our DFT code, r²SCAN single point with density of states (12 atoms, 100 k-points, 1,089-point k-mesh for the density of states): 19 s on 16 vCPUs (AMD EPYC)."]}}